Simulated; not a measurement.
{"formula": "Mn5SnBr12", "space_group": "C2/m", "property": "magnetic ground state among collinear orders", "method": {"name": "r²SCAN+U+rVV10 (U = 1.7 eV on Mn)", "program": "dft", "known_error": "On oxides and halides with a U in our tests, it told rightly whether a magnet has a net moment or is an antiferromagnet in 158 of 184, missed measured ordered moments by 0.3 μB on average, and gave an order to 10 of 11 that really have none. Its competing phases and elements may have used any of our builds. Put on one zero, their energies agreed within 0.13 meV per atom in nine of ten, but about one magnetic run in fifty ended in another state."}, "notes": ["The moments are spins alone, and a site's is that within a sphere whose radius is about 0.4 of its atom's shortest bond.", "A label such as Mn1 counts that element's sites, in the structure's order.", "The values with spin–orbit coupling rest on a further run, with no atom moved and the spins started along c. All the others leave it out.", "In our tests on five chlorides and bromides, the gap in r²SCAN with a U was up to 1.5 eV too narrow."], "caution": "Some of these results are doubtful; see the notes after them.", "structure": {"cell": {"a": 6.822, "b": 11.816, "c": 12.721, "beta": 100.3}, "sites": [["Mn", "2a", 0, 0, 0], ["Mn", "4g", 0, 0.3337, 0], ["Mn", "4h", 0, 0.1667, 0.5], ["Sn", "2d", 0, 0.5, 0.5], ["Br", "4i", 0.179, 0, 0.6269], ["Br", "4i", 0.3737, 0, 0.1198], ["Br", "8j", 0.1276, 0.1664, 0.8821], ["Br", "8j", 0.224, 0.3183, 0.627]], "relaxed_in": "r²SCAN+U+rVV10 (U = 1.7 eV on Mn)", "starting_structure": "a calculated one from the Alexandria database"}, "values": {"magnetic_order": "ferrimagnetic", "kind_of_order_is_decided_in_this_method": false, "net_moment_μB_per_formula_unit": 5.0, "magnetisation_T": 0.12, "site_moments_μB": {"Mn1": 4.58, "Mn2": 4.58, "Mn3": -4.56, "Br1": -0.05, "Br2": 0.06, "Br3": 0.06, "Br4": -0.05}, "with_spin_orbit": {"sizes_of_spin_moments_μB": {"Mn": 4.57}, "net_spin_moment_μB_per_formula_unit": 5.0}, "without_it_on_the_same_k_points": {"sizes_of_spin_moments_μB": {"Mn": 4.57}, "net_spin_moment_μB_per_formula_unit": 5.0}, "list_of_orders": [{"order": "the ground state's order (spins opposed in none of the Mn2–Mn2 pairs at 3.94 Å and all of the Mn1–Mn3 pairs at 6.66 Å)", "energy_meV_per_magnetic_atom": -0.7}, {"order": "spins opposed in none of the Mn2–Mn2 pairs at 3.94 Å and half of the Mn1–Mn3 pairs at 6.66 Å", "energy_meV_per_magnetic_atom": -0.4}, {"order": "parallel spins", "energy_meV_per_magnetic_atom": 0}, {"order": "spins opposed in all of the Mn2–Mn2 pairs at 3.94 Å and all of the Mn1–Mn3 pairs at 6.66 Å", "energy_meV_per_magnetic_atom": 1.4}]}, "ground_state": {"method": "r²SCAN+U+rVV10", "program": "dft", "energy_above_hull_meV_per_atom": 17}, "notes_on_the_results": {"notes": ["By their coarse meshes of k-points, the list's energies can be several meV off.", "The magnetic order is undecided, since the lowest states are too close to rank with confidence. One of them has opposed spins and no net moment, and the values are for another. Spins are parallel out to 3.94 Å, and opposed in all of the Mn1–Mn3 pairs at 6.66 Å and in all of the Mn2–Mn3 pairs at 6.66 Å.", "This is the lowest state found from 36 collinear starts. The list's distances and energies, per Mn, are from rougher runs with fewer k-points, on the structure relaxed from parallel spins. With the full k-points, and relaxed only where that promised a gain, this state lies 0.7 meV per Mn below parallel spins. Relaxing this order promised next to no gain, so its structure is the one to which the parallel start relaxed. In the rougher runs, an opposed order at +1.0 meV per Mn has a gap in r²SCAN+U+rVV10 that is 0.25 eV wider than parallel spins'. The list leaves out further states, from +0.6 up."]}}